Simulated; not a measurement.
{"formula": "HgCdTe2", "space_group": "Pnma", "property": "relaxed structure and formation energy", "method": {"name": "r²SCAN+rVV10", "program": "dft"}, "notes": ["A learned potential took the relaxation's first steps, and DFT finished it. No distortion of lower symmetry was looked for, except any that an order of spins or orbitals brings, so the crystal may be unstable against one.", "The values with spin–orbit coupling rest on a further run, with no atom moved. All the others leave it out.", "The hull is built from a list of measured and predicted phases of these elements, in the same method. Most of those were relaxed by a learned potential and then loosely by DFT, which in a few left the potential's cell as it was.", "A label such as Te1 counts that element's sites, in the structure's order.", "The formation energy is relative to solid Hg, hcp Cd and trigonal Te.", "Without spin–orbit coupling, a narrow gap in r²SCAN+rVV10 of a compound of Sb, Te, Hg or Tl can be too wide as well as too narrow.", "With spin–orbit coupling a gap in r²SCAN+rVV10 is usually too narrow, so it needn't be nearer the real one than the gap without."], "caution": "Some of these results are doubtful; see the notes after them.", "structure": {"cell": {"a": 11.419, "b": 4.554, "c": 12.322}, "sites": [["Hg", "4c", 0.1247, 0.25, 0.1047], ["Cd", "4c", 0.045, 0.25, 0.6333], ["Te", "4c", 0.3547, 0.25, 0.0361], ["Te", "4c", 0.5066, 0.25, 0.6458]], "relaxed_in": "r²SCAN+rVV10", "before_relaxation": {"source": "a calculated one from the Alexandria database", "space_group": "Pnma", "cell": {"a": 11.76, "b": 4.662, "c": 12.431}, "sites": [["Hg", "4c", 0.1305, 0.25, 0.0979], ["Cd", "4c", 0.0375, 0.25, 0.6359], ["Te", "4c", 0.3619, 0.25, 0.0424], ["Te", "4c", 0.4964, 0.25, 0.6423]]}}, "values": {"formation_energy_eV_per_atom": -0.213, "energy_above_hull_meV_per_atom": 126, "cohesive_energy_eV_per_atom": 1.98, "band_gap_eV": 0.8, "gap_is_direct": true, "least_direct_gap_eV": 0.8, "density_g_per_cm3": 5.89, "volume_Å3_per_atom": 40.05, "magnetic_order": "none", "formation_energy_with_spin_orbit_eV_per_atom": -0.216, "band_gap_with_spin_orbit_eV": 0.69, "least_direct_gap_with_spin_orbit_eV": 0.69, "dimensions_of_bonding": 3, "is_polar": false, "nearest_neighbours_Å": {"Cd–Te": 2.76, "Hg–Te": 2.76}, "neighbours": {"Hg": "4 Te (1 at 2.76, 2 at 2.77 and 1 at 3.37 Å) [HgTe₃ trigonal plane]", "Cd": "4 Te (1 at 2.76, 2 at 2.82 and 1 at 3.01 Å) [CdTe₄, with angles of 90, 108, 119 and 125°]", "Te1": "1 Hg at 2.76 Å and 3 Cd (2 at 2.82 and 1 at 3.01 Å)", "Te2": "1 Cd at 2.76 Å and 3 Hg (2 at 2.77 and 1 at 3.37 Å)"}, "lowest_mixture_of_other_formulas": [{"formula": "CdTe", "space_group": "F-43m", "share_of_atoms": 0.5, "formation_energy_eV_per_atom": -0.517, "structure_is_from": "the Materials Project"}, {"formula": "HgTe", "space_group": "F-43m", "share_of_atoms": 0.5, "formation_energy_eV_per_atom": -0.161, "structure_is_from": "the Materials Project"}], "energy_above_that_mixture_meV_per_atom": 126}, "notes_on_the_results": {"notes": ["Through its 4 Te, Hg shares edges with 2 Hg, and corners with 2 Hg (Hg–Te–Hg 110°) and 6 Cd. Through its 4 Te, Cd shares edges with 2 Cd, and corners with 6 Hg and 2 Cd (Cd–Te–Cd 108°).", "Another structure of this formula, one from the Materials Project in space group R3m, lies 122 meV per atom below the crystal. That structure has a formation energy of −0.335 eV per atom and 34.7 Å³ per atom, and is listed with 4 atoms in its primitive cell. On its own mesh of k-points, that structure's gap is 0.2 eV in r²SCAN+rVV10 (a full calculation, which looks between those k-points, may find it up to 1 eV narrower, or closed).", "No moments survive from a start with parallel spins.", "The band gap is direct, at Γ.", "Its band edges weren't searched for again with spin–orbit coupling, so its gap with that may be too wide."], "on_the_method": {"known_error": "On compounds with a large volume per atom in our tests, it missed measured formation enthalpies by 0.06 eV per atom and volumes by 1.7% on average. Its competing phases and elements may have used any of our builds. Put on one zero, their energies agreed within 0.13 meV per atom in nine of ten, but about one magnetic run in fifty ended in another state."}}, "run_times": {"relaxation_and_ground_state": ["The learned potential PET-MAD, first guess at the structure, which DFT may not use (16 atoms): 13 s on 4 vCPUs (Intel Xeon).", "r²SCAN+rVV10 single point, 2 runs (16 atoms): 18 s (20 k-points) and 31 s (16 k-points, spin-polarised) on 4 vCPUs (AMD EPYC).", "r²SCAN+rVV10 single point (16 atoms, 64 k-points): 14 s on 16 vCPUs (AMD EPYC).", "r²SCAN+rVV10 relaxation, 2 runs (16 atoms): 29 s (72 k-points, 2 steps) and 34 s (32 k-points, 9 steps) on 16 vCPUs.", "r²SCAN+rVV10 single point with band energies (16 atoms, 40 k-points, bands at 48 k-points): 21 s on 16 vCPUs (AMD EPYC).", "r²SCAN+rVV10 single point with band energies (16 atoms, 40 k-points, bands at 4 k-points): 31 s on 4 vCPUs (AMD EPYC).", "r²SCAN+rVV10+SOC single point with band energies (16 atoms, 20 k-points, bands at 8 k-points): 29 s on 16 vCPUs (AMD EPYC).", "Together these used 40 vCPU-minutes."]}}